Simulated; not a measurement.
{"title": "Selective deposition: binding and first reactions of Ru(PhEt)(Et-chd) [(1-ethyl-1,4-cyclohexadiene)(ethylbenzene)ruthenium] on amorphous Ta₂O₅ with 4.7 OH per nm²", "notation": "A star marks what is bound to the surface. ·H marks a molecule or ligand that has taken up a hydrogen. PhEt is ethylbenzene and Et-chd is 1-ethyl-1,4-cyclohexadiene.", "series": [{"series": "Selective deposition: Ru(PhEt)(Et-chd) [(1-ethyl-1,4-cyclohexadiene)(ethylbenzene)ruthenium] on each surface", "what_changes": "the surface"}, {"series": "Selective deposition: each precursor on amorphous Ta₂O₅ with 4.7 OH per nm²", "what_changes": "the precursor"}], "method": {"slab": "The slab was cut from a glass that the learned potential PET-MAD-S 1.6 quenched from the melt, and that r²SCAN+rVV10 relaxed to zero stress. Its lower part is held, and carries three split water molecules. That potential placed the water, and annealed the slab, and r²SCAN+rVV10 then chose among several forms. For this record DFT relaxed all but the 49 held atoms of the slab's 102 (Ta₂₄H₁₂O₆₆), in a periodic cell of 11.13 by 11.42 Å at 92° (1.27 nm²) that is 35 Å high.", "dft": "Plane-wave PAW DFT, with a cutoff of 540 eV (around which the plane waves fade out), the Γ point alone, Gaussian smearing of 0.01 eV and a dipole correction. Each gas is one molecule in a box, at the same cutoff. Structures were converged on r²SCAN+rVV10's own forces, to 0.03 eV/Å unless a doubt says otherwise, by our optimiser, in which a learned potential only chooses the next point. Each energy is then a single point with a search for lower electronic states, magnetic ones included. The values in HSE06-D3(BJ), optB88-vdW, rev-vdW-DF2 and ωB97M-V are such single points on r²SCAN+rVV10's structures, and not those methods' own minima or saddles. ωB97M-V was run only where r²SCAN+rVV10 gives the slab a gap of over 1.2 eV in all the states concerned.", "search_for_poses": "Poses of the whole molecule were proposed by the learned potential PET-MAD-S 1.6.0 and another learned potential, from 240 starts and by brief heating. DFT relaxed 7 of the lowest. The bound state is the lowest that stayed whole, of those and of the reactions' own starts, and a lower one may exist.", "search_for_reactions": "The sorts of reaction were chosen by rule, from the molecule's groups and the face's sites. Each was searched with the potential PET-MAD (PET-MAD-S 1.6, learned from r²SCAN without spin), with D3(BJ) added, from many docked starts at a few sites of each kind and from the lowest poses, by climbing from half-made bonds and by driving them. A second search with a learned potential proposed further paths. DFT followed the likeliest paths of the likeliest sorts, going by their tops and by how firmly their products are held. A product is its own path's, where one was joined, and a lower one may lie at another site. A saddle has a negative curvature in DFT, and was followed down on both sides. No barrier was searched for between the gas, the bound state and a path's own start. A lower path, or another reaction altogether, may exist.", "warnings": "The optimiser's points go through the program's interface for dynamics, which can warn of a trajectory's energy whenever the search jumps to an unrelated structure. A real change of electronic state at a given structure shows against its single point, and is then listed as a doubt.", "states": "All of these are r²SCAN+rVV10's, unless a key names another method. An atom's number is its place in the cell, and a bonded neighbour is any atom within about 1.3 times the sum of the covalent radii, which at a saddle can be a mere contact. Energies count from the surface before the step, with any arriving gas far away. An imaginary wavenumber is from DFT's curvature along a direction that the optimiser's model gave, so its size is a lower limit. A slab's gap and edges are those of the whole thin slab at its k-points, surface states and underside included, so they aren't the material's own. Where a molecule has no bound empty level, its LUMO is a state of its box. The dipole is the whole cell's, and is positive where its positive end is on top. Lists of vibrations hold the other atoms still, and so can give a smaller imaginary one. Positions are those of the molecule and the atoms that hold it, with the vacuum along +z."}, "known_errors": ["This method's transition states missed our check against measurements: r²SCAN+rVV10 put 18 of 19, mostly of small molecules on silicon and metals, lower against the gas than experiments do, and was off by 0.38 eV on average (76% of their mean size, or 3.7 decades in a rate at 250 °C), and rev-vdW-DF2 by 0.30 eV (59%). A second check judged r²SCAN+rVV10's mean errors by pass marks that we fixed beforehand. Its measurements are mostly of small molecules, and its desorptions mostly of weakly bound ones, near 200 K. The 55 free-energy barriers to desorption from metals were 22% off, mostly too high, which passes, but is no better than guessing one value for all (rev-vdW-DF2 was 30% off, mostly too low, and misses). Without Au and Ag r²SCAN+rVV10's error is 32%, which would miss. The 31 on bare oxides and graphite were 18% off, which passes (rev-vdW-DF2 was 29% off, and misses). The 20 prefactors of desorption were 1.5 decades off, mostly too high, which only just passes, but is no better than guessing one value for all. The 16 free-energy barriers to a first reaction on metals were 26% off, mostly too low, which misses (rev-vdW-DF2 was 26% off, mostly too low, and misses). The 14 free-energy barriers to a layer's decomposition on metals were 51% off, mostly too high, which misses, and is no better than guessing one value for all (rev-vdW-DF2 was 50% off, and misses). The worst was four times too high, in a perfect layer that left its fragments no free site, and 3 more layers gave no value. The 10 chances that a precursor reacts at a collision were 4.2 decades off, too high in 8, which misses, and is no better than guessing one value for all (rev-vdW-DF2 was 4.0 decades off, too high in 8, and misses). About half of those references are our estimates from the dose that saturates a face, whereas the calculation is for its best site. The 12 chances that H₂ or CH₄ reacts at a collision with a metal were 1.6 decades off, too high in 12, which passes (rev-vdW-DF2 was 1.0 decades off, too high in 10, and passes). The 43 full layers' densities were 27% off, which misses. On metals the outcome was right for 42 of 43 molecules that react on heating, and 18 of 27 that leave whole, which misses. Another 5 of its slowest cases hadn't ended. No rate was checked for a precursor of Mo, Ru or Hf, on a native oxide, or for any precursor on a layer.", "In r²SCAN+rVV10, 39 bound states moved by 0.02 eV on average (1% of the binding), and by 0.2 eV at most. The tops of 34 fastest reactions moved by 0.11 eV (11% of the barrier): four were lower by 0.1 to 0.5 eV, and three were higher, the worst by 0.8 and 1.2 eV. Once a slower reaction's top fell by 0.5 eV, which made it the fastest. Both searches share their potentials and their rules for sites, so they can miss the same path.", "Outside the rates, energies are electronic ones, extrapolated to no smearing, with no zero-point, thermal or entropy terms and no spin–orbit coupling. They hold for this slab and coverage, and the slab's size wasn't varied for this case.", "The face is one ideal slab, without steps, defects or impurities other than any that its description names, and it carries one such molecule in each cell.", "These are calculated steps on ideal slabs, and no forecast of whether or where a film grows, even where the methods agree. A rule that we built on such steps called 22 of 50 published cases of selective deposition rightly (44%), where always saying “no selectivity” gets 25.", "The Ta₂O₅ slab isn't in its lowest form. The values here count from the slab as it was prepared, unless they say otherwise."], "doubts": ["This is one patch of 1.3 nm² of one glass, whose sites differ from each other and from other patches'."], "binding": {"value": {"quantity": "adsorption energy, which is negative where it binds. With its sign turned it's the barrier to desorption, if none lies in the way of adsorption", "eV": {"r²SCAN+rVV10": -1.47, "HSE06-D3(BJ)": -1.7, "optB88-vdW": -1.66, "rev-vdW-DF2": -1.26, "ωB97M-V": -1.61}, "agreement": "The slab's 5 methods with dispersion agree on the sign, and span 0.44 eV, or 30% of r²SCAN+rVV10's value."}, "relaxed_poses_above_the_lowest_in_r²SCAN+rVV10_eV": "0.00, 0.06, 0.17, 0.34, 0.42, 1.02 (it reacted), 1.67. These are the relaxations' own energies, before any search for a lower magnetic state.", "shortest_distances_Å": {"its Ru to the face's H": 2.61}, "its_most_stretched_bond": "Ru–C, by 5%", "states": {"the surface alone": {"bonded_neighbours_Å": {"Ta74": "O51 1.83, O81 1.86, O75 1.95, O71 1.98, O63 2.17, O44 2.25", "H96": "O79 0.96"}, "bader_charges_e": {"Ta74": 2.99, "H96": 0.6}, "gap_eV": {"r²SCAN+rVV10": 3.77, "HSE06-D3(BJ)": 4.87}, "band_edges_from_the_vacuum_eV": {"r²SCAN+rVV10": {"highest_filled": -6.63, "lowest_empty": -2.87}, "HSE06-D3(BJ)": {"highest_filled": -7.41, "lowest_empty": -2.54}}, "dipole_e_Å": 0.37}, "the free molecule": {"bonded_neighbours_Å": {"Ru103": "10 C at 2.15 to 2.27", "H135": "C125 1.09"}, "bader_charges_e": {"Ru103": 0.64, "H135": 0.0}, "homo_lumo_gap_eV": {"r²SCAN+rVV10": 3.07, "HSE06-D3(BJ)": 3.81}}, "the bound molecule": {"bonded_neighbours_Å": {"Ta74": "O51 1.83, O81 1.86, O75 1.95, O71 1.97, O63 2.17, O44 2.24", "H96": "O79 0.98", "Ru103": "10 C at 2.14 to 2.30", "H135": "C125 1.09"}, "bader_charges_e": {"Ta74": 2.99, "H96": 0.6, "Ru103": 0.61, "H135": 0.02, "sum over the atoms from the gas": 0.08}, "gap_eV": {"r²SCAN+rVV10": 1.51, "HSE06-D3(BJ)": 2.24}, "dipole_e_Å": 0.4}}, "vibrations": {"method": "r²SCAN+rVV10, harmonic, with imaginary wavenumbers written as negative", "moving_atoms": "C16H22Ru", "zero_point_energy_less_the_reactants_eV": 0.04, "wavenumbers_per_cm": [3226, 3186, 3178, 3168, 3160, 3136, 3133, 3117, 3109, 3101, 3090, 3083, 3067, 3051, 3044, 3033, 3029, 3011, 3001, 2983, 2896, 2883, 1551, 1511, 1502, 1497, 1492, 1491, 1491, 1475, 1470, 1465, 1463, 1455, 1436, 1432, 1404, 1396, 1387, 1360, 1354, 1337, 1324, 1308, 1306, 1283, 1275, 1249, 1228, 1200, 1171, 1158, 1154, 1152, 1116, 1099, 1089, 1081, 1072, 1043, 1042, 1019, 1010, 1007, 986, 979, 975, 954, 952, 947, 928, 925, 898, 878, 850, 828, 805, 797, 790, 780, 763, 702, 654, 630, 612, 577, 546, 526, 482, 462, 426, 420, 403, 390, 380, 335, 332, 312, 284, 273, 257, 253, 231, 220, 189, 152, 127, 113, 95, 80, 74, 55, 52, 46, 31, 28, 22]}, "positions_Å": "O44 7.69 6.82 12.99; O51 10.19 8.09 12.69; O63 8.33 5.68 15.15; O71 8.64 8.49 14.92; Ta74 9.65 7.02 14.07; O75 9.97 5.43 12.99; O79 7.95 10.71 16.17; O81 11.28 6.69 14.90; H96 8.43 10.28 16.91; Ru103 10.19 9.37 18.61; C104 8.66 12.88 19.83; C105 10.04 12.36 20.24; C106 10.71 11.47 19.23; C107 10.42 11.53 17.85; C108 11.03 10.65 16.93; C109 12.02 9.74 17.40; C110 12.43 9.77 18.75; C111 11.75 10.58 19.67; H112 8.72 13.58 19.00; H113 8.00 12.06 19.55; H114 8.20 13.42 20.67; H115 9.97 11.81 21.18; H116 10.70 13.21 20.44; H117 9.65 12.21 17.50; H118 10.79 10.69 15.88; H119 12.48 9.04 16.72; H120 13.20 9.08 19.07; H121 12.02 10.56 20.72; C122 11.43 5.05 19.36; C123 11.56 6.56 19.15; C124 10.23 7.27 19.13; C125 9.49 7.43 17.92; C126 8.01 7.74 18.03; C127 8.10 8.95 18.94; C128 8.82 8.78 20.15; C129 9.42 7.41 20.40; H130 12.42 4.59 19.48; H131 10.85 4.82 20.25; H132 10.94 4.57 18.51; H133 12.09 6.76 18.21; H134 12.17 6.98 19.96; H135 9.93 7.10 16.98; H136 7.38 6.92 18.42; H137 7.63 8.00 17.04; H138 7.38 9.77 18.85; H139 8.68 9.47 20.97; H140 10.09 7.44 21.27; H141 8.69 6.60 20.58"}, "reactions": [{"sort": "a reaction in which its Ru–C bond parts", "equation": "Ru(PhEt)(Et-chd) → RuC₈H₁₂* + C₈H₁₀*, and then C₈H₁₀ leaves to the gas", "reacting_bonds": {"where_the_path's_search_began": "as in a pose that reacted while it was relaxed", "bonds_to_break": ["Ru103–C110"], "pairs_that_the_search_drew_together": ["Ru103–O100"], "bonds_free_to_break_or_stay": ["Ru103–C111", "Ru103–C109", "Ru103–C106", "Ru103–C108", "Ru103–C107"]}, "outcome": "One saddle was found on the path. The product has a lower form, which a learned potential found and DFT relaxed, and the way to it wasn't calculated. The reaction energy is that form's. The by-product was then taken away and the rest relaxed by DFT, with no saddle for its leaving searched for.", "doubts": ["Some of these results are doubtful; see the notes after them."], "values": [{"quantity": "barrier, from the bound molecule to the highest saddle", "eV": {"r²SCAN+rVV10": 1.76, "HSE06-D3(BJ)": 1.92, "optB88-vdW": 1.69, "rev-vdW-DF2": 1.71}, "agreement": "The slab's 4 methods with dispersion span 0.23 eV, or 13% of r²SCAN+rVV10's value."}, {"quantity": "energy of the highest saddle, from the reactants apart", "eV": {"r²SCAN+rVV10": 0.28, "HSE06-D3(BJ)": 0.22, "optB88-vdW": 0.04, "rev-vdW-DF2": 0.46}, "agreement": "The slab's 4 methods with dispersion agree on the sign, and span 0.42 eV, or 150% of r²SCAN+rVV10's value."}, {"quantity": "reaction energy with all the products on the surface, from the reactants apart", "eV": {"r²SCAN+rVV10": -0.42, "HSE06-D3(BJ)": -0.54, "optB88-vdW": -0.69, "rev-vdW-DF2": -0.11}, "agreement": "The slab's 4 methods with dispersion agree on the sign, and span 0.58 eV, or 138% of r²SCAN+rVV10's value."}, {"quantity": "reaction energy with the by-product in the gas, from the reactants apart", "eV": {"r²SCAN+rVV10": 0.31, "HSE06-D3(BJ)": 0.32, "optB88-vdW": 0.16, "rev-vdW-DF2": 0.5}, "agreement": "The slab's 4 methods with dispersion agree on the sign, and span 0.34 eV, or 110% of r²SCAN+rVV10's value."}, {"quantity": "desorption energy of the by-product, which includes the surface's relaxation afterwards, with no barrier searched for", "eV": {"r²SCAN+rVV10": 0.73, "HSE06-D3(BJ)": 0.87, "optB88-vdW": 0.85, "rev-vdW-DF2": 0.61}, "agreement": "The slab's 4 methods with dispersion agree on the sign, and span 0.26 eV, or 36% of r²SCAN+rVV10's value."}], "notes": ["Where two minima follow each other on the path, the saddle between them wasn't located. They can differ in conformation or in bonding."], "states": [{"state": "the path's start", "is": "a minimum", "energy_eV": -0.84, "lengths_Å": {"Ru103–C110": 2.21, "Ru103–O100": 4.25, "Ru103–C111": 2.26, "Ru103–C109": 2.28, "Ru103–C106": 2.28, "Ru103–C108": 2.25, "Ru103–C107": 2.2}}, {"state": "intermediate 1", "is": "a minimum", "energy_eV": -1.23, "lengths_Å": {"Ru103–C110": 2.22, "Ru103–O100": 4.71, "Ru103–C111": 2.26, "Ru103–C109": 2.3, "Ru103–C106": 2.28, "Ru103–C108": 2.28, "Ru103–C107": 2.2}, "bonded_neighbours_Å": {"O100": "H101 0.98, Ta83 1.90", "Ru103": "10 C at 2.14 to 2.30", "C106": "C111 1.41, C107 1.43, C105 1.50, Ru103 2.28", "C107": "H117 1.08, C108 1.42, C106 1.43, Ru103 2.20", "C108": "H118 1.08, C109 1.40, C107 1.42, Ru103 2.28", "C109": "H119 1.08, C108 1.40, C110 1.42, Ru103 2.30", "C110": "H120 1.08, C109 1.42, C111 1.42, Ru103 2.22", "C111": "H121 1.08, C106 1.41, C110 1.42, Ru103 2.26"}, "bader_charges_e": {"O100": -1.2, "Ru103": 0.62, "C106": -0.05, "C107": -0.11, "C108": -0.06, "C109": -0.06, "C110": -0.1, "C111": -0.07, "sum over the atoms from the gas": 0.08}, "gap_eV": {"r²SCAN+rVV10": 1.59, "HSE06-D3(BJ)": 2.31}, "dipole_e_Å": 0.56}, {"state": "the saddle", "is": "a saddle", "energy_eV": 0.28, "lengths_Å": {"Ru103–C110": 3.17, "Ru103–O100": 3.3, "Ru103–C111": 3.37, "Ru103–C109": 2.62, "Ru103–C106": 3.03, "Ru103–C108": 2.13, "Ru103–C107": 2.32}, "imaginary_wavenumber_per_cm": 53, "bonded_neighbours_Å": {"O100": "H101 0.99, Ta83 1.89", "Ru103": "C128 2.08, C127 2.12, C108 2.13, C124 2.13, C125 2.16, C107 2.32", "C106": "C111 1.39, C107 1.42, C105 1.50", "C107": "H117 1.09, C106 1.42, C108 1.42, Ru103 2.32", "C108": "H118 1.08, C109 1.42, C107 1.42, Ru103 2.13", "C109": "H119 1.08, C110 1.38, C108 1.42", "C110": "H120 1.08, C109 1.38, C111 1.41", "C111": "H121 1.08, C106 1.39, C110 1.41"}, "bader_charges_e": {"O100": -1.21, "Ru103": 0.46, "C106": -0.03, "C107": -0.12, "C108": -0.13, "C109": -0.08, "C110": -0.03, "C111": -0.06, "sum over the atoms from the gas": 0.16}, "gap_eV": {"r²SCAN+rVV10": 1.44, "HSE06-D3(BJ)": 2.31}, "dipole_e_Å": 0.75}, {"state": "intermediate 2", "is": "a minimum", "energy_eV": -0.34, "lengths_Å": {"Ru103–C110": 3.53, "Ru103–O100": 3.02, "Ru103–C111": 3.77, "Ru103–C109": 2.79, "Ru103–C106": 3.3, "Ru103–C108": 2.15, "Ru103–C107": 2.37}, "other_bonds_since_the_reactants": "O97–Ru103 formed"}, {"state": "the path's end", "is": "a minimum", "energy_eV": -0.31, "lengths_Å": {"Ru103–C110": 3.5, "Ru103–O100": 3.04, "Ru103–C111": 3.78, "Ru103–C109": 2.75, "Ru103–C106": 3.34, "Ru103–C108": 2.15, "Ru103–C107": 2.41}, "bonded_neighbours_Å": {"O100": "H101 1.03, Ta83 1.87", "Ru103": "C128 2.11, C127 2.12, C124 2.14, C108 2.15, C125 2.16, C107 2.41, O97 2.24", "C106": "C111 1.39, C107 1.42, C105 1.51", "C107": "H117 1.08, C106 1.42, C108 1.42, Ru103 2.41", "C108": "H118 1.08, C107 1.42, C109 1.42, Ru103 2.15", "C109": "H119 1.08, C110 1.38, C108 1.42", "C110": "H120 1.08, C109 1.38, C111 1.41", "C111": "H121 1.09, C106 1.39, C110 1.41"}, "bader_charges_e": {"O100": -1.16, "Ru103": 0.62, "C106": -0.03, "C107": -0.1, "C108": -0.12, "C109": -0.06, "C110": -0.03, "C111": -0.08, "sum over the atoms from the gas": 0.18}, "gap_eV": {"r²SCAN+rVV10": 0.84, "HSE06-D3(BJ)": 1.52}, "dipole_e_Å": 0.29, "other_bonds_since_the_reactants": "O97–Ru103 formed"}, {"state": "the settled product", "bonded_neighbours_Å": {"O100": "H101 0.96, Ta83 2.03, Ru103 2.16", "Ru103": "O97 2.06, O100 2.16, C124 2.09, C128 2.10, C127 2.12, C125 2.14", "C106": "C111 1.40, C107 1.40, C105 1.50", "C107": "H117 1.09, C108 1.39, C106 1.40", "C108": "H118 1.09, C109 1.39, C107 1.39", "C109": "H119 1.08, C110 1.39, C108 1.39", "C110": "H120 1.08, C109 1.39, C111 1.39", "C111": "H121 1.09, C110 1.39, C106 1.40"}, "bader_charges_e": {"O100": -1.22, "Ru103": 0.65, "C106": -0.03, "C107": -0.06, "C108": -0.04, "C109": -0.02, "C110": -0.02, "C111": -0.04}, "gap_eV": {"r²SCAN+rVV10": 1.02, "HSE06-D3(BJ)": 1.9}, "dipole_e_Å": 0.58}, {"state": "the product without its by-product", "bonded_neighbours_Å": {"O100": "H101 0.96, Ta83 2.04, Ru103 2.16", "Ru103": "O97 2.06, O100 2.16, C124 2.09, C128 2.10, C127 2.13, C125 2.14"}, "bader_charges_e": {"O100": -1.22, "Ru103": 0.66}, "gap_eV": {"r²SCAN+rVV10": 1.29, "HSE06-D3(BJ)": 2.22}, "dipole_e_Å": 0.48}], "vibrations_at_its_top": {"method": "r²SCAN+rVV10, harmonic, with imaginary wavenumbers written as negative", "moving_atoms": "C16H23Ru", "zero_point_energy_less_the_reactants_eV": -0.0, "wavenumbers_per_cm": [3275, 3200, 3188, 3179, 3170, 3146, 3127, 3112, 3109, 3104, 3097, 3094, 3089, 3069, 3051, 3045, 3023, 3018, 3014, 2996, 2990, 2902, 2895, 1584, 1562, 1509, 1502, 1495, 1493, 1488, 1480, 1473, 1471, 1458, 1455, 1441, 1433, 1401, 1382, 1362, 1358, 1349, 1333, 1324, 1318, 1302, 1290, 1255, 1253, 1211, 1193, 1185, 1169, 1154, 1145, 1117, 1099, 1092, 1087, 1069, 1047, 1040, 1035, 1009, 1004, 993, 979, 978, 963, 956, 942, 938, 907, 895, 892, 850, 832, 806, 798, 791, 766, 753, 708, 696, 688, 627, 619, 587, 543, 524, 506, 481, 467, 460, 424, 409, 392, 373, 304, 292, 278, 261, 250, 230, 224, 208, 153, 110, 103, 93, 79, 73, 61, 50, 44, 37, 28, 23, 19, -74]}, "positions_Å": {"the saddle": "Ta83 3.99 8.54 15.16; O100 3.47 8.05 16.91; H101 3.24 7.27 17.48; Ru103 3.09 5.39 18.83; C104 7.22 5.32 22.06; C105 6.64 6.06 20.86; C106 5.94 5.22 19.83; C107 5.36 5.88 18.72; C108 4.83 5.12 17.64; C109 4.77 3.70 17.75; C110 5.25 3.08 18.89; C111 5.87 3.83 19.91; H112 6.44 4.80 22.62; H113 7.97 4.59 21.76; H114 7.69 6.03 22.75; H115 7.45 6.61 20.35; H116 5.95 6.84 21.20; H117 5.53 6.94 18.59; H118 4.63 5.59 16.69; H119 4.39 3.12 16.92; H120 5.23 2.00 18.96; H121 6.29 3.31 20.76; C122 -0.45 2.97 20.25; C123 0.89 3.26 19.58; C124 1.27 4.70 19.71; C125 0.95 5.65 18.72; C126 0.97 7.12 19.08; C127 2.36 7.21 19.66; C128 2.71 6.28 20.68; C129 1.66 5.26 21.07; H130 -0.73 1.92 20.14; H131 -0.41 3.20 21.32; H132 -1.24 3.58 19.80; H133 0.83 2.99 18.52; H134 1.67 2.63 20.02; H135 0.45 5.32 17.81; H136 0.16 7.43 19.77; H137 0.89 7.73 18.18; H138 2.94 8.12 19.52; H139 3.54 6.48 21.35; H140 2.10 4.48 21.69; H141 0.81 5.70 21.62", "the product without its by-product": "Ta83 4.02 8.63 15.03; O97 3.50 5.14 15.19; O100 3.27 7.79 16.74; H101 3.15 8.31 17.54; Ru103 2.49 5.78 16.86; C122 3.29 1.68 18.53; C123 3.60 2.97 17.77; C124 2.49 3.97 17.91; C125 1.38 3.97 17.04; C126 0.11 4.65 17.49; C127 0.64 6.00 17.88; C128 1.71 6.04 18.80; C129 2.30 4.71 19.23; H130 4.11 0.96 18.42; H131 3.15 1.87 19.60; H132 2.38 1.22 18.15; H133 3.76 2.74 16.71; H134 4.54 3.41 18.14; H135 1.33 3.25 16.22; H136 -0.41 4.10 18.30; H137 -0.56 4.75 16.63; H138 0.05 6.89 17.69; H139 1.93 6.94 19.37; H140 3.27 4.85 19.72; H141 1.66 4.16 19.94"}, "notes_on_the_results": {"doubts": ["Its by-product was taken away and the rest relaxed. A short scan of any bond that held it met nothing harder than the reaction itself, but no saddle was searched for, so the rate is an upper limit.", "In the saddle the molecule comes within 2.9 Å of its periodic image, so the values are those of a crowded layer.", "At the saddle none of the step's own bonds is clearly forming or breaking: each is either well beyond a bond's length or little changed by the unstable mode, in which Ru103 moves most. So it's either a very loose saddle or that of another motion on the way, such as a group's turning. Values that rest on it are this path's, and a better path may lie lower."]}}, {"sort": "addition of the face's O–H to its Et-chd ligand and its Ru", "equation": "O–H* + Ru(PhEt)(Et-chd) → O–Ru(PhEt)(Et-chd·H)* (path 1 of 2)", "reacting_bonds": {"where_the_path's_search_began": "at an OH bonded to two Ta, with that group's own hydrogen", "bonds_to_form": ["H96–C125", "Ru103–O79"], "bonds_to_break": ["O79–H96"], "bonds_free_to_break_or_stay": ["Ru103–C125"]}, "outcome": "Three saddles were found on the path.", "doubts": ["Some of these results are doubtful; see the notes after them."], "values": [{"quantity": "barrier, from the bound molecule to the highest saddle", "eV": {"r²SCAN+rVV10": 0.57, "HSE06-D3(BJ)": 0.67, "optB88-vdW": 0.54, "rev-vdW-DF2": 0.66, "ωB97M-V": 0.6}, "agreement": "The slab's 5 methods with dispersion span 0.13 eV, or 23% of r²SCAN+rVV10's value."}, {"quantity": "energy of the highest saddle, from the reactants apart", "eV": {"r²SCAN+rVV10": -0.9, "HSE06-D3(BJ)": -1.03, "optB88-vdW": -1.11, "rev-vdW-DF2": -0.6, "ωB97M-V": -1.01}, "agreement": "The slab's 5 methods with dispersion agree on the sign, and span 0.51 eV, or 57% of r²SCAN+rVV10's value."}, {"quantity": "reaction energy with all the products on the surface, from the reactants apart", "eV": {"r²SCAN+rVV10": -1.06, "HSE06-D3(BJ)": -1.12, "optB88-vdW": -1.24, "rev-vdW-DF2": -0.71, "ωB97M-V": -1.18}, "agreement": "The slab's 5 methods with dispersion agree on the sign, and span 0.53 eV, or 50% of r²SCAN+rVV10's value."}], "states": [{"state": "saddle 3", "is": "a saddle", "energy_eV": -0.9, "lengths_Å": {"H96–C125": 1.1, "Ru103–O79": 2.96, "O79–H96": 2.37, "Ru103–C125": 2.58}, "angles_deg": {"O79–H96–C125": 132, "Ru103–C125–H96": 74, "H96–O79–Ru103": 55, "C125–Ru103–O79": 71}, "imaginary_wavenumber_per_cm": 80, "bonded_neighbours_Å": {"O79": "Ta62 1.97, Ta77 2.00", "H96": "C125 1.10", "Ru103": "9 C at 2.11 to 2.36", "C125": "H135 1.10, H96 1.10, C124 1.51, C126 1.54"}, "bader_charges_e": {"O79": -1.23, "H96": 0.06, "Ru103": 0.81, "C125": -0.03, "sum over the atoms from the gas": 0.84}, "gap_eV": {"r²SCAN+rVV10": 2.12, "HSE06-D3(BJ)": 3.18}, "dipole_e_Å": 1.02}, {"state": "the path's end", "is": "a minimum", "energy_eV": -1.06, "lengths_Å": {"H96–C125": 1.09, "Ru103–O79": 2.37, "O79–H96": 2.62, "Ru103–C125": 2.93}, "bonded_neighbours_Å": {"O79": "Ta62 2.04, Ta77 2.06, Ru103 2.37", "H96": "C125 1.09", "Ru103": "9 C at 2.16 to 2.36, O79 2.37", "C125": "H96 1.09, H135 1.10, C124 1.52, C126 1.55"}, "bader_charges_e": {"O79": -1.24, "H96": 0.03, "Ru103": 0.86, "C125": 0.03, "sum over the atoms from the gas": 0.78}, "gap_eV": {"r²SCAN+rVV10": 2.33, "HSE06-D3(BJ)": 3.39}, "dipole_e_Å": 0.84}], "notes_on_the_results": {"doubts": ["Its path passes through a reacted state 0.4 eV below its product in r²SCAN+rVV10, in which the new bonds aren't yet those of the equation. The reaction may stop there, and that earlier step has no rate of its own here.", "Another proposed path, which might be lower, came to nothing in DFT. The path has a hump, at which no saddle was found."]}}, {"sort": "addition of the face's O–H to its Et-chd ligand and its Ru", "equation": "O–H* + Ru(PhEt)(Et-chd) → O–Ru(PhEt)(Et-chd·H)* (path 2 of 2)", "reacting_bonds": {"where_the_product's_search_began": "at an OH bonded to one Ta, with that group's own hydrogen", "bonds_to_form": ["H101–C127", "Ru103–O100"], "bonds_to_break": ["O100–H101"], "bonds_free_to_break_or_stay": ["Ru103–C127"]}, "outcome": "No path for this step was found, so the barrier is unknown. The search ended thus: “The path has a hump, at which no saddle was found.” The product is the lowest that a separate search with the potential found, relaxed by DFT.", "doubts": ["Some of these results are doubtful; see the notes after them."], "values": [{"quantity": "reaction energy with all the products on the surface, from the reactants apart", "eV": {"r²SCAN+rVV10": -1.24, "HSE06-D3(BJ)": -1.22, "optB88-vdW": -1.48, "rev-vdW-DF2": -1.05, "ωB97M-V": -1.22}, "agreement": "The slab's 5 methods with dispersion agree on the sign, and span 0.43 eV, or 35% of r²SCAN+rVV10's value."}], "states": [{"state": "the surface after the step", "is": "a minimum", "energy_eV": -1.24, "lengths_Å": {"H101–C127": 1.09, "Ru103–O100": 2.04, "O100–H101": 2.48, "Ru103–C127": 2.99}, "bonded_neighbours_Å": {"O100": "Ta83 1.82, Ru103 2.04", "H101": "C127 1.09", "Ru103": "O100 2.04, 9 C at 2.14 to 2.36", "C127": "H101 1.09, H138 1.10, C128 1.51, C126 1.55"}, "bader_charges_e": {"O100": -1.11, "H101": 0.04, "Ru103": 0.92, "C127": 0.06, "sum over the atoms from the gas": 0.72}, "gap_eV": {"r²SCAN+rVV10": 2.45, "HSE06-D3(BJ)": 3.31}, "band_edges_from_the_vacuum_eV": {"r²SCAN+rVV10": {"highest_filled": -4.44, "lowest_empty": -1.99}, "HSE06-D3(BJ)": {"highest_filled": -4.95, "lowest_empty": -1.64}}, "dipole_e_Å": 1.04, "other_bonds_since_the_reactants": "Ta62–O84 formed"}], "notes_on_the_results": {"doubts": ["In the surface after the step the molecule comes within 2.7 Å of its periodic image, so the values are those of a crowded layer."]}}, {"sort": "addition of the face's O–H to its PhEt ligand and its Ru", "equation": "O–H* + Ru(PhEt)(Et-chd) → O–Ru(Et-chd)(PhEt·H)*", "reacting_bonds": {"where_the_path's_search_began": "at an OH bonded to two Ta, with that group's own hydrogen", "bonds_to_form": ["H96–C108", "Ru103–O79"], "bonds_to_break": ["O79–H96"], "bonds_free_to_break_or_stay": ["Ru103–C108"]}, "outcome": "Two saddles were found on the path.", "doubts": ["Some of these results are doubtful; see the notes after them."], "values": [{"quantity": "barrier, from the bound molecule to the highest saddle", "eV": {"r²SCAN+rVV10": 1.16, "HSE06-D3(BJ)": 1.23, "optB88-vdW": 1.05, "rev-vdW-DF2": 1.09, "ωB97M-V": 1.31}, "agreement": "The slab's 5 methods with dispersion span 0.26 eV, or 22% of r²SCAN+rVV10's value."}, {"quantity": "energy of the highest saddle, from the reactants apart", "eV": {"r²SCAN+rVV10": -0.32, "HSE06-D3(BJ)": -0.47, "optB88-vdW": -0.61, "rev-vdW-DF2": -0.17, "ωB97M-V": -0.29}, "agreement": "The slab's 5 methods with dispersion agree on the sign, and span 0.44 eV, or 137% of r²SCAN+rVV10's value."}, {"quantity": "reaction energy with all the products on the surface, from the reactants apart", "eV": {"r²SCAN+rVV10": -0.95, "HSE06-D3(BJ)": -1.04, "optB88-vdW": -1.17, "rev-vdW-DF2": -0.66, "ωB97M-V": -1.12}, "agreement": "The slab's 5 methods with dispersion agree on the sign, and span 0.51 eV, or 54% of r²SCAN+rVV10's value."}], "states": [{"state": "saddle 2", "is": "a saddle", "energy_eV": -0.32, "lengths_Å": {"H96–C108": 1.21, "Ru103–O79": 3.46, "O79–H96": 1.86, "Ru103–C108": 2.28}, "angles_deg": {"O79–H96–C108": 153, "Ru103–C108–H96": 64, "H96–O79–Ru103": 30, "C108–Ru103–O79": 59}, "imaginary_wavenumber_per_cm": 152, "bonded_neighbours_Å": {"O79": "Ta62 1.96, Ta77 1.99", "H96": "C108 1.21", "Ru103": "10 C at 2.14 to 2.33", "C108": "H118 1.10, H96 1.21, C107 1.47, C109 1.47, Ru103 2.28"}, "bader_charges_e": {"O79": -1.23, "H96": 0.14, "Ru103": 0.72, "C108": -0.06, "sum over the atoms from the gas": 0.75}, "gap_eV": {"r²SCAN+rVV10": 2.46, "HSE06-D3(BJ)": 3.4}, "dipole_e_Å": 1.22}, {"state": "the path's end", "is": "a minimum", "energy_eV": -0.95, "lengths_Å": {"H96–C108": 1.09, "Ru103–O79": 2.37, "O79–H96": 2.93, "Ru103–C108": 2.8}, "bonded_neighbours_Å": {"O79": "Ta62 2.01, Ta77 2.07, Ru103 2.37", "H96": "C108 1.09", "Ru103": "9 C at 2.15 to 2.31, O79 2.37", "C108": "H96 1.09, H118 1.10, C107 1.50, C109 1.50"}, "bader_charges_e": {"O79": -1.24, "H96": 0.02, "Ru103": 0.83, "C108": 0.09, "sum over the atoms from the gas": 0.8}, "gap_eV": {"r²SCAN+rVV10": 2.82, "HSE06-D3(BJ)": 3.81}, "dipole_e_Å": 1.04}], "notes_on_the_results": {"doubts": ["Its path passes through a reacted state 0.3 eV below its product in r²SCAN+rVV10, in which the new bonds aren't yet those of the equation. The reaction may stop there, and that earlier step has no rate of its own here."]}}, {"sort": "loss of its Et-chd to the gas", "equation": "Ru(PhEt)(Et-chd) → Ru(PhEt)* + Et-chd", "reacting_bonds": {"where_the_path's_search_began": "at an OH bonded to one Ta", "bonds_to_form": ["Ru103–O100"], "bonds_to_break": ["Ru103–C124", "Ru103–C125", "Ru103–C127", "Ru103–C128"]}, "outcome": "4 saddles were found on the path.", "doubts": ["Some of these results are doubtful; see the notes after them."], "values": [{"quantity": "barrier, from the bound molecule to the highest saddle", "eV": {"r²SCAN+rVV10": 2.66, "HSE06-D3(BJ)": 2.85, "optB88-vdW": 2.62, "rev-vdW-DF2": 2.73}, "agreement": "The slab's 4 methods with dispersion span 0.23 eV, or 9% of r²SCAN+rVV10's value."}, {"quantity": "energy of the highest saddle, from the reactants apart", "eV": {"r²SCAN+rVV10": 1.19, "HSE06-D3(BJ)": 1.15, "optB88-vdW": 0.96, "rev-vdW-DF2": 1.48}, "agreement": "The slab's 4 methods with dispersion agree on the sign, and span 0.52 eV, or 44% of r²SCAN+rVV10's value."}, {"quantity": "reaction energy with all the products on the surface, from the reactants apart", "eV": {"r²SCAN+rVV10": 0.28, "HSE06-D3(BJ)": 0.18, "optB88-vdW": 0.05, "rev-vdW-DF2": 0.62}, "agreement": "The slab's 4 methods with dispersion agree on the sign, and span 0.57 eV, or 204% of r²SCAN+rVV10's value."}, {"quantity": "reaction energy with the by-product in the gas, from the reactants apart", "eV": {"r²SCAN+rVV10": 0.76, "HSE06-D3(BJ)": 0.71, "optB88-vdW": 0.66, "rev-vdW-DF2": 0.97}, "agreement": "The slab's 4 methods with dispersion agree on the sign, and span 0.31 eV, or 41% of r²SCAN+rVV10's value."}, {"quantity": "desorption energy of the by-product, which includes the surface's relaxation afterwards, with no barrier searched for", "eV": {"r²SCAN+rVV10": 0.48, "HSE06-D3(BJ)": 0.53, "optB88-vdW": 0.61, "rev-vdW-DF2": 0.35}, "agreement": "The slab's 4 methods with dispersion agree on the sign, and span 0.26 eV, or 54% of r²SCAN+rVV10's value."}], "notes": ["Where two minima follow each other on the path, the saddle between them wasn't located. They can differ in conformation or in bonding."], "states": [{"state": "saddle 3", "is": "a saddle", "energy_eV": 1.19, "lengths_Å": {"Ru103–O100": 2.08, "Ru103–C124": 2.13, "Ru103–C125": 2.13, "Ru103–C127": 3.25, "Ru103–C128": 3.21}, "angles_deg": {"C124–Ru103–O100": 94, "C125–Ru103–O100": 90, "C127–Ru103–O100": 140, "C128–Ru103–O100": 145}, "imaginary_wavenumber_per_cm": 83, "bonded_neighbours_Å": {"O100": "H101 0.97, Ta83 2.03, Ru103 2.08", "Ru103": "O100 2.08, O97 2.36, C124 2.13, C125 2.13, C109 2.15, C110 2.17, C108 2.46", "C124": "C125 1.43, C123 1.51, C129 1.52, Ru103 2.13", "C125": "H135 1.09, C124 1.43, C126 1.51, Ru103 2.13", "C127": "H138 1.09, C128 1.34, C126 1.50", "C128": "H139 1.09, C127 1.34, C129 1.50"}, "bader_charges_e": {"O100": -1.17, "Ru103": 0.88, "C124": -0.08, "C125": -0.14, "C127": -0.06, "C128": -0.05}, "gap_eV": {"r²SCAN+rVV10": 0.27, "HSE06-D3(BJ)": 0.65}, "dipole_e_Å": 0.02, "other_bonds_since_the_reactants": "O97–Ru103 formed, and Ru103–C106, Ru103–C107 and Ru103–C111 parted"}, {"state": "the path's end", "is": "a minimum", "energy_eV": 0.28, "lengths_Å": {"Ru103–O100": 2.22, "Ru103–C124": 4.57, "Ru103–C125": 3.55, "Ru103–C127": 5.14, "Ru103–C128": 5.91}, "bonded_neighbours_Å": {"O100": "H101 0.96, Ta83 2.06, Ru103 2.22", "Ru103": "O97 2.05, O100 2.22, C108 2.07, C109 2.12, C107 2.14, C110 2.16", "C124": "C125 1.33, C123 1.50, C129 1.50", "C125": "H135 1.09, C124 1.33, C126 1.49", "C127": "H138 1.09, C128 1.33, C126 1.49", "C128": "H139 1.09, C127 1.33, C129 1.50"}, "bader_charges_e": {"O100": -1.22, "Ru103": 0.68, "C124": -0.03, "C125": -0.05, "C127": -0.04, "C128": -0.03}, "gap_eV": {"r²SCAN+rVV10": 1.6, "HSE06-D3(BJ)": 2.32}, "dipole_e_Å": 0.64, "other_bonds_since_the_reactants": "O97–Ru103 formed"}, {"state": "the surface after the step", "is": "a minimum", "lengths_Å": {"Ru103–O100": 2.22}, "bonded_neighbours_Å": {"O100": "H101 0.96, Ta83 2.05, Ru103 2.22", "Ru103": "O97 2.03, O100 2.22, C107 2.11, C108 2.12, C109 2.17, C110 2.19, C106 2.27, C111 2.36"}, "bader_charges_e": {"O100": -1.21, "Ru103": 0.7}, "gap_eV": {"r²SCAN+rVV10": 1.13, "HSE06-D3(BJ)": 1.8}, "band_edges_from_the_vacuum_eV": {"r²SCAN+rVV10": {"highest_filled": -3.65, "lowest_empty": -2.52}, "HSE06-D3(BJ)": {"highest_filled": -4.0, "lowest_empty": -2.2}}, "dipole_e_Å": 0.66, "other_bonds_since_the_reactants": "O97–Ru103 formed"}], "notes_on_the_results": {"doubts": ["Another proposed path, which might be lower, came to nothing in DFT. The path has a hump, at which no saddle was found.", "At saddle 3 none of the step's own bonds is clearly forming or breaking: each is either well beyond a bond's length or little changed by the unstable mode, in which H117 moves most. So it's either a very loose saddle or that of another motion on the way, such as a group's turning. Values that rest on it are this path's, and a better path may lie lower.", "The single point of saddle 3 has a force of 0.13 eV/Å, where the run that made its structure had 0.02."]}}], "rates": {"about": "Rates are by transition-state theory, from each named method's energies on r²SCAN+rVV10's structures, with a value for each temperature. The spread is the range of the methods' logarithms. rev-vdW-DF2 and optB88-vdW are close kin, so their agreement shows little. Gases are ideal, with their translation, rigid rotation, symmetry number and spin. Calculated vibrations are r²SCAN+rVV10's harmonic ones, of the whole molecule and of the surface's light atoms that it engages. A small imaginary one counts as real, and any under 50 cm⁻¹ is raised to that. Estimated vibrations come from a rule of ours, which turns a gas's rigid motions into soft vibrations and is fitted to calculated ones, so their prefactors are only typical ones. On 919 calculated states, most of them outside that fit, it misses the free energy's thermal part by 12% on average (about 13-fold in a rate at 280 °C), and by far more with bulky ligands, so it's shifted to match a like calculated state where there is one. Every site is taken to cover 0.2 nm², to match the calculated one, to ignore its neighbours and to trap each molecule that strikes it while it's empty. Desorption follows from that by detailed balance. “At once” marks a constant over kT/h, about 10¹³ s⁻¹, where this theory fails and no spread is given. A reaction's rate is how fast an unreacted site is converted for good, if that were its only reaction. A product can fall back until its by-product leaves, or until a further step uses it up, which is assumed to take a second. Only the time that a site spends unreacted is counted, so a rate can exceed that step's. The rate includes the wait for a molecule, so it can't exceed the collisions, and methods that all reach that limit may still differ on the barrier. Tunnelling, other conformers and a weakly bound molecule's free gliding are left out, so the spread isn't the whole error. These are single steps on an ideal face, and not rates of growth.", "celsius": [150, 250, 350, 450], "gas_pressure_Pa": 10, "log10_collisions_with_a_site_per_second": [4.2, 4.1, 4.1, 4.0], "the_whole_molecule": {"vibrations": "calculated", "entropy_of_adsorption_J_per_mol_K_at_250_C_and_1_bar": -203, "desorption": {"log10_prefactor_per_second_at_250_C": 18.5, "arrhenius_activation_energy_eV_at_250_C": {"r²SCAN+rVV10": 1.35, "rev-vdW-DF2": 1.13, "optB88-vdW": 1.53, "HSE06-D3(BJ)": 1.58, "ωB97M-V": 1.48}, "log10_rate_constant_per_second": {"r²SCAN+rVV10": [2.4, 5.5, 7.6, 9.1], "rev-vdW-DF2": [5.0, 7.6, 9.4, 10.6], "optB88-vdW": [0.3, 3.8, 6.1, 7.8], "HSE06-D3(BJ)": [-0.3, 3.3, 5.8, 7.5], "ωB97M-V": [0.8, 4.2, 6.5, 8.1], "spread": [5.3, 4.3, 3.6, 3.1]}}, "log10_share_of_sites_taken_if_it_did_not_react": {"r²SCAN+rVV10": [0.0, -1.4, -3.5, -5.0], "rev-vdW-DF2": [-0.9, -3.5, -5.3, -6.6], "optB88-vdW": [0.0, -0.2, -2.1, -3.8], "HSE06-D3(BJ)": [0.0, -0.1, -1.7, -3.5], "ωB97M-V": [0.0, -0.4, -2.4, -4.1], "spread": [0.9, 3.4, 3.6, 3.1]}}, "reactions": [{"equation": "Ru(PhEt)(Et-chd) → RuC₈H₁₂* + C₈H₁₀*, and then C₈H₁₀ leaves to the gas", "vibrations": "calculated", "over_its_transition_state_from_the_bound_molecule": {"log10_prefactor_per_second_at_250_C": 13.5, "arrhenius_activation_energy_eV_at_250_C": {"r²SCAN+rVV10": 1.73, "rev-vdW-DF2": 1.69, "optB88-vdW": 1.67, "HSE06-D3(BJ)": 1.9}, "log10_rate_constant_per_second": {"r²SCAN+rVV10": [-7.1, -3.2, -0.5, 1.4], "rev-vdW-DF2": [-6.6, -2.7, -0.1, 1.8], "optB88-vdW": [-6.3, -2.5, 0.0, 1.9], "HSE06-D3(BJ)": [-9.1, -4.8, -1.9, 0.3], "spread": [2.8, 2.3, 1.9, 1.6]}}, "log10_reverse_rate_constant_per_second": {"r²SCAN+rVV10": [5.3, 6.8, 7.8, 8.5], "rev-vdW-DF2": [7.0, 8.1, 8.9, 9.5], "optB88-vdW": [5.0, 6.5, 7.6, 8.3], "HSE06-D3(BJ)": [4.5, 6.1, 7.3, 8.1], "spread": [2.5, 2.0, 1.6, 1.4]}, "desorption_of_its_by_product": {"log10_prefactor_per_second_at_250_C": 17.3, "arrhenius_activation_energy_eV_at_250_C": {"r²SCAN+rVV10": 0.63, "rev-vdW-DF2": 0.5, "optB88-vdW": 0.74, "HSE06-D3(BJ)": 0.76}, "log10_rate_constant_per_second": {"r²SCAN+rVV10": [9.8, 11.2, 12.2, 12.8], "rev-vdW-DF2": [11.3, 12.4, "at once", "at once"], "optB88-vdW": [8.4, 10.1, 11.2, 12.0], "HSE06-D3(BJ)": [8.2, 10.0, 11.1, 11.9], "spread": [3.1, 2.4, null, null]}}, "log10_chance_that_a_colliding_molecule_reacts_before_it_leaves": {"r²SCAN+rVV10": [-9.6, -8.7, -8.1, -7.6], "rev-vdW-DF2": [-11.6, -10.4, -9.5, -8.8], "optB88-vdW": [-6.6, -6.3, -6.1, -5.9], "HSE06-D3(BJ)": [-8.8, -8.1, -7.6, -7.2], "spread": [5.0, 4.1, 3.4, 2.9]}, "log10_rate_per_site_per_second_if_it_were_the_only_reaction": {"r²SCAN+rVV10": [-7.1, -4.6, -4.0, -3.6], "rev-vdW-DF2": [-7.5, -6.3, -5.4, -4.8], "optB88-vdW": [-6.3, -2.7, -2.0, -1.9], "HSE06-D3(BJ)": [-9.1, -4.9, -3.5, -3.2], "spread": [2.8, 3.6, 3.4, 2.9]}}, {"equation": "O–H* + Ru(PhEt)(Et-chd) → O–Ru(PhEt)(Et-chd·H)* (path 1 of 2)", "note": "By r²SCAN+rVV10 at 150 °C its product mostly falls back, so its rate rests on the assumed further step, and would be higher if that is quicker.", "vibrations": "calculated", "over_its_transition_state_from_the_bound_molecule": {"log10_prefactor_per_second_at_250_C": 11.7, "log10_rate_constant_per_second": {"r²SCAN+rVV10": [4.6, 6.0, 6.9, 7.5], "rev-vdW-DF2": [3.6, 5.2, 6.2, 6.9], "optB88-vdW": [5.0, 6.3, 7.1, 7.8], "HSE06-D3(BJ)": [3.5, 5.1, 6.1, 6.9], "ωB97M-V": [4.4, 5.8, 6.7, 7.4], "spread": [1.5, 1.2, 1.0, 0.9]}}, "log10_rate_per_site_per_second_if_it_were_the_only_reaction": {"r²SCAN+rVV10": [-7.5, -7.8, -9.2, -10.2], "rev-vdW-DF2": [-10.0, -11.2, -12.0, -12.6], "optB88-vdW": [-7.4, -6.5, -7.7, -8.9], "HSE06-D3(BJ)": [-9.5, -8.1, -8.8, -9.8], "ωB97M-V": [-7.6, -6.9, -8.3, -9.4], "spread": [2.6, 4.7, 4.3, 3.7]}}, {"equation": "O–H* + Ru(PhEt)(Et-chd) → O–Ru(PhEt)(Et-chd·H)* (path 2 of 2)", "note": "No path was found, so it has no rate."}, {"equation": "O–H* + Ru(PhEt)(Et-chd) → O–Ru(Et-chd)(PhEt·H)*", "note": "By r²SCAN+rVV10 at 150 °C its product mostly falls back, so its rate rests on the assumed further step, and would be higher if that is quicker.", "vibrations": "calculated and estimated", "over_its_transition_state_from_the_bound_molecule": {"log10_prefactor_per_second_at_250_C": 12.3, "log10_rate_constant_per_second": {"r²SCAN+rVV10": [-0.6, 1.9, 3.5, 4.7], "rev-vdW-DF2": [0.2, 2.5, 4.1, 5.2], "optB88-vdW": [0.7, 2.9, 4.4, 5.5], "HSE06-D3(BJ)": [-1.5, 1.1, 2.9, 4.2], "ωB97M-V": [-2.5, 0.3, 2.3, 3.6], "spread": [3.2, 2.6, 2.1, 1.9]}}, "log10_rate_per_site_per_second_if_it_were_the_only_reaction": {"r²SCAN+rVV10": [-8.7, -8.9, -10.1, -11.0], "rev-vdW-DF2": [-10.6, -11.7, -12.5, -13.0], "optB88-vdW": [-8.3, -7.2, -8.3, -9.4], "HSE06-D3(BJ)": [-10.4, -8.8, -9.4, -10.3], "ωB97M-V": [-8.3, -7.5, -8.7, -9.8], "spread": [2.3, 4.5, 4.2, 3.6]}}, {"equation": "Ru(PhEt)(Et-chd) → Ru(PhEt)* + Et-chd", "vibrations": "calculated and estimated", "over_its_transition_state_from_the_bound_molecule": {"log10_prefactor_per_second_at_250_C": 11.7, "log10_rate_constant_per_second": {"r²SCAN+rVV10": [-20.3, -14.2, -10.0, -7.0], "rev-vdW-DF2": [-21.1, -14.8, -10.6, -7.5], "optB88-vdW": [-19.7, -13.7, -9.6, -6.7], "HSE06-D3(BJ)": [-22.5, -15.9, -11.5, -8.3], "spread": [2.8, 2.2, 1.9, 1.6]}}, "log10_rate_per_site_per_second_if_it_were_the_only_reaction": {"r²SCAN+rVV10": [-20.3, -15.6, -13.5, -12.1], "rev-vdW-DF2": [-22.0, -18.3, -15.9, -14.1], "optB88-vdW": [-19.7, -13.9, -11.7, -10.5], "HSE06-D3(BJ)": [-22.5, -16.0, -13.2, -11.8], "spread": [2.8, 4.4, 4.2, 3.6]}}]}, "run_times": ["placing of the adsorbate's starts, by geometry alone: 8 s on 4 vCPUs (Intel Xeon).", "relaxations with a learned potential, and not DFT, 2 runs (141 atoms): 2 to 72 s each on one shared H100.", "anneals by molecular dynamics, and relaxations with a learned potential, and not DFT, 6 runs (121 to 141 atoms): 15 to 64 s each on one shared H100.", "search for poses with the learned potential PET-MAD-S 1.6.0 and D3 (141 atoms): 1,118 s on 16 vCPUs (Intel Xeon).", "r²SCAN+rVV10 relaxation, with the learned potential PET-MAD choosing the steps, 19 runs (102 to 141 atoms): 52 to 1,040 s each on 16 vCPUs (AMD EPYC, Intel Xeon).", "r²SCAN+rVV10 single point, with a search for lower electronic states, 42 runs (102 to 141 atoms): 98 to 1,179 s each on 16 vCPUs (AMD EPYC, Intel Xeon).", "r²SCAN+rVV10 relaxation of a molecule in the DFT code, with the learned potential PET-MAD choosing the steps (39 atoms): 83 s on 16 vCPUs (AMD EPYC).", "r²SCAN+rVV10 single point of a molecule in the DFT code, with a search for lower electronic states (39 atoms): 59 s on 16 vCPUs (AMD EPYC).", "search for the step's paths with the learned potential PET-MAD and D3(BJ), 3 runs (141 atoms): 4,024 to 8,375 s each on 32 vCPUs (AMD EPYC, Intel Xeon).", "first guesses at the step's saddles with the learned potential PET-MAD and D3(BJ), 3 runs (141 atoms): 319 to 752 s each on 16 vCPUs (AMD EPYC, Intel Xeon).", "searches for saddles and their ends with a learned potential, and not DFT, 9 runs (141 atoms): 31 to 711 s each on one shared H100.", "turning groups about their bonds, with no energies, 3 runs: 2 s each on 4 vCPUs (AMD EPYC).", "checks of the proposed structures with the learned potential PET-MAD and D3(BJ), 3 runs (141 atoms): 367 to 669 s each on 8 vCPUs (Intel Xeon).", "r²SCAN+rVV10 search for saddles and their ends in the DFT code, with the learned potential PET-MAD choosing the steps, 4 runs (141 atoms): 2,273 to 12,761 s each on 32 vCPUs (AMD EPYC, Intel Xeon).", "r²SCAN+rVV10 search for saddles and their ends in the DFT code, with the learned potential PET-MAD choosing the steps, 3 runs (141 atoms): 4,214 to 10,889 s each on 16 vCPUs (AMD EPYC, Intel Xeon).", "r²SCAN+rVV10 relaxation of a molecule in the DFT code, with the learned potential PET-MAD choosing the steps, 2 runs (18 to 20 atoms): 110 to 167 s each on 8 vCPUs (Intel Xeon).", "r²SCAN+rVV10 single point of a molecule in the DFT code, with a search for lower electronic states, 2 runs (18 to 20 atoms): 199 to 243 s each on 8 vCPUs (Intel Xeon).", "rev-vdW-DF2 single point of a molecule in the DFT code, with a search for lower electronic states (39 atoms): 35 s on 16 vCPUs (AMD EPYC).", "optB88-vdW single point of a molecule in the DFT code, with a search for lower electronic states (39 atoms): 29 s on 16 vCPUs (AMD EPYC).", "HSE06-D3(BJ) single point of a molecule in the DFT code, with a search for lower electronic states (39 atoms): 11 s on one H200.", "rev-vdW-DF2 single point of a molecule in the DFT code, with a search for lower electronic states, 2 runs (18 to 20 atoms): 38 to 45 s each on 8 vCPUs (Intel Xeon).", "optB88-vdW single point of a molecule in the DFT code, with a search for lower electronic states, 2 runs (18 to 20 atoms): 37 to 44 s each on 8 vCPUs (Intel Xeon).", "HSE06-D3(BJ) single point of a molecule in the DFT code, with a search for lower electronic states, 2 runs (18 to 20 atoms): 24 to 33 s each on 16 vCPUs (AMD EPYC).", "rev-vdW-DF2 single point, with a search for lower electronic states, 6 runs (102 to 141 atoms): 52 to 137 s each on 16 vCPUs (AMD EPYC, Intel Xeon).", "optB88-vdW single point, with a search for lower electronic states, 6 runs (102 to 141 atoms): 65 to 96 s each on 16 vCPUs (AMD EPYC, Intel Xeon).", "HSE06-D3(BJ) single point, with a search for lower electronic states (102 atoms): 20 s on one H200.", "rev-vdW-DF2 single points on 7 structures in the DFT code, with a search for lower electronic states (141 atoms): 1,001 s on 16 vCPUs (AMD EPYC).", "optB88-vdW single points on 7 structures in the DFT code, with a search for lower electronic states (141 atoms): 958 s on 16 vCPUs (Intel Xeon).", "HSE06-D3(BJ) single points on 7 structures in the DFT code, with a search for lower electronic states (141 atoms): 5,956 s on 16 vCPUs (AMD EPYC).", "ωB97M-V single point of a molecule in the DFT code, with a search for lower electronic states (39 atoms): 32 s on one H100.", "ωB97M-V single point, with a search for lower electronic states (102 atoms): 54 s on one H200.", "rev-vdW-DF2 single points on 6 structures in the DFT code, with a search for lower electronic states (141 atoms): 1,644 s on 16 vCPUs (Intel Xeon).", "optB88-vdW single points on 6 structures in the DFT code, with a search for lower electronic states (141 atoms): 394 s on 16 vCPUs (AMD EPYC).", "HSE06-D3(BJ) single points on 6 structures in the DFT code, with a search for lower electronic states (141 atoms): 4,337 s on 16 vCPUs (AMD EPYC).", "a run of the DFT code that needed more memory, 2 runs (123 to 141 atoms): 1,133 to 6,321 s each on 16 vCPUs (AMD EPYC, Intel Xeon).", "ωB97M-V single points on 6 structures in the DFT code, with a search for lower electronic states (141 atoms): 7,203 s on 32 vCPUs (AMD EPYC).", "rev-vdW-DF2 single points on 4 structures in the DFT code, with a search for lower electronic states (141 atoms): 361 s on 16 vCPUs (AMD EPYC).", "optB88-vdW single points on 4 structures in the DFT code, with a search for lower electronic states (141 atoms): 250 s on 16 vCPUs (AMD EPYC).", "HSE06-D3(BJ) single points on 4 structures in the DFT code, with a search for lower electronic states (141 atoms): 1,919 s on 16 vCPUs (AMD EPYC).", "ωB97M-V single points on 4 structures in the DFT code, with a search for lower electronic states (141 atoms): 24,209 s on 16 vCPUs (Intel Xeon).", "search for the lowest product with the learned potential PET-MAD and D3(BJ) (141 atoms): 986 s on 16 vCPUs (AMD EPYC).", "r²SCAN+rVV10 search near a path's top in the DFT code, with the learned potential PET-MAD choosing the steps (141 atoms): 2,387 s on 16 vCPUs (Intel Xeon).", "HSE06-D3(BJ) single point, with a search for lower electronic states, 5 runs (123 to 141 atoms): 859 to 2,037 s each on 16 vCPUs (AMD EPYC, Intel Xeon).", "ωB97M-V single point, with a search for lower electronic states, 3 runs (141 atoms): 2,123 to 3,343 s each on 16 vCPUs (AMD EPYC, Intel Xeon).", "rev-vdW-DF2 single points on 3 structures in the DFT code, with a search for lower electronic states (141 atoms): 614 s on 16 vCPUs (Intel Xeon).", "optB88-vdW single points on 3 structures in the DFT code, with a search for lower electronic states (141 atoms): 346 s on 16 vCPUs (AMD EPYC).", "HSE06-D3(BJ) single points on 3 structures in the DFT code, with a search for lower electronic states (141 atoms): 1,768 s on 16 vCPUs (AMD EPYC).", "r²SCAN+rVV10 force constants by finite differences in the DFT code, 56 runs (39 to 141 atoms): 278 to 3,334 s each on 16 vCPUs (AMD EPYC, Intel Xeon).", "r²SCAN+rVV10 scan of a by-product's bond to the surface in the DFT code, with the learned potential PET-MAD choosing the steps (141 atoms): 965 s on 16 vCPUs (Intel Xeon).", "r²SCAN+rVV10 force constants by finite differences in the DFT code (18 atoms): 806 s on 8 vCPUs (Intel Xeon).", "ωB97M-V single point, with a search for lower electronic states (123 atoms): 1,373 s on 32 vCPUs (AMD EPYC).", "ωB97M-V single point of a molecule in the DFT code, with a search for lower electronic states (18 atoms): 208 s on 16 vCPUs (Intel Xeon)."]}